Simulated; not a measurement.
{"formula": "Nb4VMo", "space_group": "P-3m1", "property": "Bader charges", "method": {"name": "r²SCAN, with Bader's analysis of the density", "program": "our DFT code", "known_error": "In our tests on over 100 crystals, our DFT code's and VASP's mean charges of an element differed by 0.01 e in the median, and by about 0.3 e at most, in perchlorates, where our DFT code's match a calculation with all the electrons."}, "notes": ["Sites are numbered by element in the order of the structure's list, and are given only where an element's atoms differ by 0.05 e or more.", "A Bader charge is not an oxidation state: in a salt it's usually smaller, and in an alloy it also counts how the atoms share the space.", "Our own script averages the atoms' charges, and gives any maximum of the density on a bond between two like atoms of a non-metal or metalloid to those atoms.", "Electrons between the atoms, as in an electride, count as an atom's unless the density has a maximum there.", "The remaining notes are on the crystal's structure and ground state.", "r²SCAN can give a metal moments that are too large, or that the real one lacks, and can choose the wrong order."], "caution": "The crystal's structure or ground state is in some doubt; see the notes after the results.", "values": {"mean_charges_e": {"Nb": 0.1, "V": 0.35, "Mo": -0.76}, "charges_of_unlike_sites_e": {"Nb1": 0.02, "Nb2": 0.18}, "mean_basin_volumes_Å3": {"Nb": 17.1, "V": 13.1, "Mo": 19.7}}, "structure": {"cell": {"a": 4.534, "c": 5.695}, "sites": [["Nb", "2d", "1/3", "2/3", 0.1583], ["Nb", "2d", "1/3", "2/3", 0.6646], ["V", "1a", 0, 0, 0], ["Mo", "1b", 0, 0, 0.5]], "relaxed_in": "r²SCAN", "starting_structure": "a calculated one from the Alexandria database"}, "ground_state": {"method": "r²SCAN", "program": "our DFT code", "energy_above_hull_meV_per_atom": 65, "magnetic_order": "ferromagnetic", "kind_of_order_is_decided_in_this_method": false}, "notes_on_the_results": {"notes": ["The remaining notes are on the crystal's structure and ground state.", "The magnetic order is undecided, since the lowest states are too close to rank with confidence."]}, "run_times": {"this_property": ["Our DFT code, r²SCAN single point with Bader charges (6 atoms, 1,152 k-points, spin-polarised): 82 s on 4 vCPUs (AMD EPYC)."]}}